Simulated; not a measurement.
{"material": "amorphous Ge₀.₆Mg₀.₄O₁.₃₇N₀.₁₅ on SiGe₃", "family": "amorphous insulators on silicon, germanium and other cubic channels", "design": {"channel": "SiGe3", "host": "Ge", "guest": "Mg", "share": 0.4, "nitrogen": 0.1}, "what": "one periodic stack of amorphous Ge₀.₆Mg₀.₄O₁.₃₇N₀.₁₅ and SiGe₃(001), with two interfaces", "formula": "Mg23Ge98N10O92Si24", "method": "A stack is periodic, with two abrupt interfaces on SiGe₃(001), and has no native oxide, interlayer, hydrogen or fixed charge. The insulator has just enough extra anions to take the electrons of the faces' cut bonds. The channel is an unstrained, ordered cell of eight atoms, and not a random alloy. The insulator was melted and quenched between the faces by the learned potential PET-MAD, with every mass set to 25 u, under restraints that keep the channel whole, its back bonds free of anions, the anions apart and the film unpolarised. Then r²SCAN relaxed it for up to about eight steps at one k-point, with the channel's inner planes held, and lined up the two sides by the potentials at their atoms. The insulator's edges are medians over 6 cells of the glass alone, which PET-MAD quenched and r²SCAN relaxed. They are from PBE0 with 1/ε∞ of exact exchange, in one snapshot of PET-MAD's zero-point and 300 K vibrations. The channel's edges are HSE06's at r²SCAN's lattice, with the valence edge raised as spin–orbit coupling raises r²SCAN's. The code is our DFT code, but for the channel's lattice and spin–orbit shift and the glass's ε∞, which are VASP's.", "check_against_measurements": {"summary": "This method failed its check, against internal photoemission from one group on 12 channels and photoemission from seven groups on silicon. Between channels, a change in the insulator's conduction edge over the channel's valence edge was 0.68 eV off (root mean square), where 0.5 was allowed and predicting no change gives 0.70. A change of insulator was 0.69 eV off for electrons, against 0.64, and 0.87 for holes, against 0.92. Without silica, both were about twice as far off as predicting no change. Against internal photoemission, the conduction edges of insulators other than silica lay 0.5 eV too low on silicon, on average, and 0.5 eV too high on germanium. Barriers for holes were 0.7 eV too high on average, and Al₂O₃'s and HfO₂'s on silicon 0.9 to 2.3 eV too high. Nine of the alloy channels weren't compared, SiGe among them. The channel's gap, which the barrier for electrons subtracts, is unchecked, as are the density, the permittivity and the bonds.", "properties": {}}, "caveats": ["The potential feels no long-range field, and it sets where the ions near the interface end up, and so the interface's dipole. Melting eight pairs again in r²SCAN moved their mean barriers by up to 0.7 eV, and the standard errors leave that out.", "A stack has a gap if r²SCAN gives it over 0.3 eV at its one k-point. The others are averaged in, and the mean is unsound if they are the majority.", "By our own rule, a cell is partly crystallised if its cations' strongest Bragg peak is over half a perfect crystal's. Glassy ones have 0.15 to 0.4 of it, and some lie between.", "The hybrid's gaps of these glasses can miss those of real films by about 2 eV either way. Silica's is 9.9 eV against a measured 8.9 (Afanas'ev and Stesmans, 2000)."], "this_stack": {"electron_barrier_ev": 0.323, "hole_barrier_ev": 4.361, "r2scan_gap_at_one_k_point_ev": 0.742}, "mean_of_all_stacks": {"electron_barrier_ev": 1.176, "hole_barrier_ev": 3.507, "percent_with_a_gap": 50.0}, "partly_crystallised": false, "strongest_bragg_peak_of_the_cations": 0.193, "mean_atom_of_the_channel_faces": {"bonds_to_insulator_anions": 2.125, "bonds_to_insulator_cations": 0.125, "bonds_along_the_face": 0.0, "share_with_under_four_bonds": 0.0}, "largest_force_left_ev_angstrom": 0.613, "quench_ps": 14.1, "structure_from_learned_potential": {"lattice_angstrom": [[11.229, 0.0, 0.0], [0.0, 11.229, 0.0], [0.0, 0.0, 32.764]], "sites_fractional": [["Ge", 0.0225, 0.029, 0.4253], ["Ge", 0.2232, 0.2585, 0.4328], ["Ge", 0.0118, 0.5225, 0.4293], ["Ge", 0.2444, 0.713, 0.4292], ["Ge", 0.5256, 0.0316, 0.4216], ["Ge", 0.7448, 0.2233, 0.4222], ["Ge", 0.5358, 0.5093, 0.4306], ["Ge", 0.7435, 0.7335, 0.4336], ["Ge", 0.3679, 0.1416, 0.3873], ["Ge", 0.3818, 0.6059, 0.3855], ["Ge", 0.8787, 0.1152, 0.3786], ["Ge", 0.8732, 0.6308, 0.3851], ["Si", 0.1186, 0.3814, 0.3848], ["Si", 0.136, 0.8734, 0.3902], ["Si", 0.6384, 0.3772, 0.3844], ["Si", 0.6329, 0.873, 0.3871], ["Si", 0.2523, 0.0004, 0.3457], ["Si", 0.2482, 0.4956, 0.343], ["Si", 0.7473, 0.992, 0.3417], ["Si", 0.7553, 0.5007, 0.3427], ["Ge", 0.0008, 0.2545, 0.3418], ["Ge", 0.0058, 0.7572, 0.3449], ["Ge", 0.5028, 0.2574, 0.3438], ["Ge", 0.5002, 0.75, 0.3452], ["Ge", 0.1264, 0.1236, 0.2999], ["Ge", 0.3736, 0.3764, 0.2999], ["Ge", 0.1264, 0.6236, 0.2999], ["Ge", 0.3736, 0.8764, 0.2999], ["Ge", 0.6264, 0.1236, 0.2999], ["Ge", 0.8736, 0.3764, 0.2999], ["Ge", 0.6264, 0.6236, 0.2999], ["Ge", 0.8736, 0.8764, 0.2999], ["Ge", 0.0014, 0.9986, 0.2561], ["Ge", 0.2486, 0.2514, 0.2561], ["Ge", 0.0014, 0.4986, 0.2561], ["Ge", 0.2486, 0.7514, 0.2561], ["Ge", 0.5014, 0.9986, 0.2561], ["Ge", 0.7486, 0.2514, 0.2561], ["Ge", 0.5014, 0.4986, 0.2561], ["Ge", 0.7486, 0.7514, 0.2561], ["Ge", 0.3736, 0.1236, 0.2133], ["Ge", 0.3736, 0.6236, 0.2133], ["Ge", 0.8736, 0.1236, 0.2133], ["Ge", 0.8736, 0.6236, 0.2133], ["Si", 0.1264, 0.3764, 0.2132], ["Si", 0.1264, 0.8764, 0.2132], ["Si", 0.6264, 0.3764, 0.2132], ["Si", 0.6264, 0.8764, 0.2132], ["Si", 0.2486, 0.9986, 0.1714], ["Si", 0.2486, 0.4986, 0.1714], ["Si", 0.7486, 0.9986, 0.1714], ["Si", 0.7486, 0.4986, 0.1714], ["Ge", 0.0014, 0.2514, 0.1714], ["Ge", 0.0014, 0.7514, 0.1714], ["Ge", 0.5014, 0.2514, 0.1714], ["Ge", 0.5014, 0.7514, 0.1714], ["Ge", 0.1264, 0.1236, 0.1285], ["Ge", 0.3736, 0.3764, 0.1285], ["Ge", 0.1264, 0.6236, 0.1285], ["Ge", 0.3736, 0.8764, 0.1285], ["Ge", 0.6264, 0.1236, 0.1285], ["Ge", 0.8736, 0.3764, 0.1285], ["Ge", 0.6264, 0.6236, 0.1285], ["Ge", 0.8736, 0.8764, 0.1285], ["Ge", 0.0049, 0.006, 0.0826], ["Ge", 0.2477, 0.2499, 0.0848], ["Ge", 0.9993, 0.503, 0.0851], ["Ge", 0.2499, 0.7503, 0.0818], ["Ge", 0.4977, 0.0047, 0.0844], ["Ge", 0.7475, 0.255, 0.0825], ["Ge", 0.5012, 0.5046, 0.0804], ["Ge", 0.7489, 0.7485, 0.0859], ["Ge", 0.3567, 0.1133, 0.0405], ["Ge", 0.3684, 0.6248, 0.0333], ["Ge", 0.8805, 0.1359, 0.0388], ["Ge", 0.8598, 0.6127, 0.0419], ["Si", 0.1257, 0.381, 0.0439], ["Si", 0.1345, 0.8852, 0.0394], ["Si", 0.6308, 0.3816, 0.0368], ["Si", 0.6269, 0.8754, 0.0455], ["Si", 0.2687, 0.9394, 0.9846], ["Si", 0.2492, 0.4748, 0.9955], ["Si", 0.7644, 0.9844, 0.0073], ["Si", 0.7607, 0.4824, 0.986], ["Ge", 0.9952, 0.2878, 0.9925], ["Ge", 0.9715, 0.7758, 0.0054], ["Ge", 0.4674, 0.2725, 0.002], ["Ge", 0.5016, 0.774, 0.9944], ["O", 0.1187, 0.1418, 0.4442], ["O", 0.0433, 0.9459, 0.762], ["Mg", 0.6124, 0.3526, 0.7368], ["Mg", 0.9934, 0.5528, 0.9444], ["O", 0.8436, 0.5329, 0.8132], ["O", 0.2835, 0.5872, 0.8281], ["O", 0.4808, 0.8836, 0.7684], ["O", 0.1324, 0.1033, 0.5325], ["Ge", 0.6531, 0.3271, 0.5566], ["O", 0.7572, 0.5832, 0.7369], ["O", 0.7623, 0.4005, 0.5267], ["O", 0.4328, 0.2952, 0.7197], ["O", 0.8857, 0.1914, 0.5416], ["O", 0.7987, 0.2553, 0.7362], ["Mg", 0.118, 0.6536, 0.8393], ["O", 0.217, 0.913, 0.4927], ["Ge", 0.7, 0.7245, 0.7532], ["Mg", 0.2728, 0.4565, 0.6096], ["O", 0.9429, 0.7484, 0.8428], ["Ge", 0.8639, 0.1293, 0.8545], ["O", 0.1468, 0.8137, 0.8717], ["O", 0.6334, 0.4231, 0.8011], ["Mg", 0.412, 0.1749, 0.7631], ["Ge", 0.7633, 0.6629, 0.6161], ["Mg", 0.805, 0.8598, 0.8318], ["O", 0.5038, 0.5133, 0.7177], ["Mg", 0.5612, 0.7944, 0.6518], ["O", 0.7455, 0.9634, 0.5268], ["Mg", 0.8836, 0.6213, 0.5185], ["O", 0.0695, 0.1961, 0.6076], ["N", 0.9405, 0.8388, 0.6875], ["Mg", 0.1913, 0.3783, 0.9071], ["N", 0.7434, 0.5938, 0.8781], ["O", 0.5331, 0.0145, 0.9113], ["Mg", 0.1287, 0.0829, 0.7367], ["Ge", 0.3257, 0.8908, 0.7627], ["O", 0.2611, 0.8659, 0.8122], ["Ge", 0.0936, 0.8386, 0.9227], ["O", 0.3585, 0.7476, 0.466], ["O", 0.8756, 0.302, 0.6384], ["Ge", 0.8353, 0.4246, 0.6671], ["O", 0.496, 0.8519, 0.8549], ["Ge", 0.9564, 0.1656, 0.6445], ["O", 0.505, 0.2333, 0.9493], ["O", 0.0197, 0.975, 0.9194], ["O", 0.4964, 0.4289, 0.4722], ["N", 0.8363, 0.7558, 0.4777], ["O", 0.6345, 0.6249, 0.4472], ["O", 0.8864, 0.408, 0.9738], ["Mg", 0.1281, 0.12, 0.9224], ["O", 0.6819, 0.9768, 0.8054], ["Ge", 0.3785, 0.5824, 0.8701], ["O", 0.6357, 0.4809, 0.9498], ["O", 0.1873, 0.8602, 0.6589], ["O", 0.9452, 0.4811, 0.4783], ["Mg", 0.5067, 0.3846, 0.9134], ["O", 0.0194, 0.5571, 0.8839], ["O", 0.2431, 0.6654, 0.6042], ["O", 0.2498, 0.0656, 0.9617], ["O", 0.8544, 0.2645, 0.4585], ["Mg", 0.2769, 0.4278, 0.8023], ["Mg", 0.3885, 0.1014, 0.9276], ["O", 0.2651, 0.4521, 0.5523], ["O", 0.0475, 0.2387, 0.7699], ["Mg", 0.9214, 0.5564, 0.7594], ["Ge", 0.3759, 0.4273, 0.7002], ["Mg", 0.1419, 0.4722, 0.5114], ["N", 0.9643, 0.4263, 0.7068], ["N", 0.5754, 0.748, 0.9405], ["Ge", 0.5342, 0.949, 0.8135], ["Ge", 0.6346, 0.2764, 0.8229], ["N", 0.6155, 0.7433, 0.7079], ["O", 0.3028, 0.999, 0.8812], ["O", 0.2227, 0.8377, 0.9516], ["Ge", 0.0927, 0.6257, 0.5903], ["O", 0.6892, 0.4264, 0.6867], ["Ge", 0.9146, 0.9, 0.7373], ["Ge", 0.1302, 0.9477, 0.5356], ["O", 0.4259, 0.4385, 0.6414], ["O", 0.2334, 0.4057, 0.673], ["O", 0.2494, 0.3456, 0.4759], ["Mg", 0.0787, 0.9368, 0.8234], ["Ge", 0.8654, 0.8975, 0.5008], ["Ge", 0.8886, 0.332, 0.5045], ["O", 0.4113, 0.9052, 0.9845], ["O", 0.8631, 0.8878, 0.9869], ["O", 0.5868, 0.2709, 0.8727], ["N", 0.6107, 0.6114, 0.6346], ["O", 0.1611, 0.5018, 0.9572], ["O", 0.4651, 0.9858, 0.4693], ["Ge", 0.8313, 0.9293, 0.6595], ["O", 0.2757, 0.2121, 0.8924], ["Ge", 0.6664, 0.558, 0.8299], ["Mg", 0.5781, 0.0139, 0.5186], ["O", 0.0358, 0.3389, 0.5279], ["Ge", 0.094, 0.4827, 0.6751], ["O", 0.9888, 0.2198, 0.8633], ["O", 0.7787, 0.208, 0.8181], ["Ge", 0.0378, 0.2027, 0.5558], ["Mg", 0.3848, 0.4046, 0.5145], ["Mg", 0.7797, 0.0805, 0.5691], ["Ge", 0.8927, 0.608, 0.8581], ["Ge", 0.5877, 0.8733, 0.904], ["O", 0.3495, 0.4585, 0.9], ["Ge", 0.0666, 0.7655, 0.6658], ["O", 0.6373, 0.1254, 0.4457], ["O", 0.7986, 0.1182, 0.9009], ["O", 0.8333, 0.802, 0.7697], ["O", 0.7367, 0.8705, 0.8888], ["O", 0.9246, 0.0018, 0.466], ["Ge", 0.0848, 0.2485, 0.8226], ["Mg", 0.6423, 0.146, 0.9234], ["Ge", 0.1954, 0.6348, 0.7422], ["O", 0.8043, 0.6093, 0.9595], ["Mg", 0.8403, 0.9662, 0.9283], ["O", 0.3367, 0.2643, 0.8083], ["Ge", 0.9499, 0.2664, 0.7259], ["O", 0.7109, 0.0393, 0.9663], ["Mg", 0.7349, 0.1087, 0.7636], ["O", 0.0726, 0.2685, 0.9457], ["O", 0.4571, 0.895, 0.5386], ["O", 0.1454, 0.3802, 0.8383], ["Ge", 0.315, 0.851, 0.8648], ["O", 0.5217, 0.4238, 0.5597], ["O", 0.0083, 0.7318, 0.6169], ["O", 0.1377, 0.6063, 0.452], ["O", 0.9868, 0.8868, 0.5368], ["O", 0.6761, 0.3674, 0.609], ["N", 0.0211, 0.1567, 0.6945], ["O", 0.6325, 0.1752, 0.5499], ["O", 0.295, 0.0347, 0.7451], ["O", 0.0825, 0.6239, 0.7791], ["O", 0.357, 0.3822, 0.9832], ["O", 0.6471, 0.6971, 0.8038], ["O", 0.9154, 0.999, 0.8323], ["N", 0.1154, 0.6326, 0.6936], ["Ge", 0.2788, 0.8211, 0.6163], ["O", 0.1645, 0.106, 0.8236], ["O", 0.0885, 0.4884, 0.6202], ["O", 0.3524, 0.7223, 0.893], ["Ge", 0.6765, 0.6241, 0.9271], ["O", 0.5866, 0.2092, 0.7759], ["O", 0.7961, 0.9905, 0.7162], ["Ge", 0.5557, 0.4691, 0.613], ["O", 0.2814, 0.764, 0.7365], ["O", 0.0081, 0.7333, 0.9504], ["Ge", 0.6299, 0.5839, 0.694], ["O", 0.856, 0.5702, 0.6479], ["O", 0.5294, 0.5477, 0.8618], ["O", 0.7891, 0.6513, 0.5662], ["O", 0.7373, 0.8207, 0.6336], ["Ge", 0.3108, 0.1436, 0.8445], ["O", 0.4208, 0.8451, 0.6292], ["O", 0.4365, 0.072, 0.8184], ["O", 0.2132, 0.9014, 0.5769], ["N", 0.8574, 0.0488, 0.6256], ["O", 0.0501, 0.6034, 0.5412], ["Ge", 0.3711, 0.8773, 0.4964], ["O", 0.2802, 0.4982, 0.7444]]}, "structure_after_r2scan": {"lattice_angstrom": [[11.229, 0.0, 0.0], [0.0, 11.229, 0.0], [0.0, 0.0, 32.764]], "sites_fractional": [["Ge", 0.0182, 0.0273, 0.4253], ["Ge", 0.2163, 0.2567, 0.432], ["Ge", 0.0041, 0.5215, 0.4279], ["Ge", 0.2363, 0.7101, 0.4296], ["Ge", 0.5177, 0.0287, 0.4209], ["Ge", 0.7356, 0.2195, 0.4215], ["Ge", 0.5312, 0.5091, 0.4306], ["Ge", 0.7361, 0.733, 0.4324], ["Ge", 0.364, 0.1426, 0.3876], ["Ge", 0.3772, 0.6062, 0.3862], ["Ge", 0.8744, 0.1138, 0.3789], ["Ge", 0.8672, 0.632, 0.3845], ["Si", 0.1146, 0.3805, 0.3847], ["Si", 0.1324, 0.8728, 0.3907], ["Si", 0.6338, 0.3775, 0.3851], ["Si", 0.6283, 0.8736, 0.3871], ["Si", 0.251, 0.9998, 0.3455], ["Si", 0.2463, 0.495, 0.3427], ["Si", 0.7452, 0.9903, 0.3412], ["Si", 0.7531, 0.4982, 0.3423], ["Ge", 0.9983, 0.2527, 0.3414], ["Ge", 0.0046, 0.756, 0.3444], ["Ge", 0.5012, 0.2561, 0.3435], ["Ge", 0.4981, 0.7486, 0.3448], ["Ge", 0.1264, 0.1236, 0.2999], ["Ge", 0.3736, 0.3764, 0.2999], ["Ge", 0.1264, 0.6236, 0.2999], ["Ge", 0.3736, 0.8764, 0.2999], ["Ge", 0.6264, 0.1236, 0.2999], ["Ge", 0.8736, 0.3764, 0.2999], ["Ge", 0.6264, 0.6236, 0.2999], ["Ge", 0.8736, 0.8764, 0.2999], ["Ge", 0.0014, 0.9986, 0.2561], ["Ge", 0.2486, 0.2514, 0.2561], ["Ge", 0.0014, 0.4986, 0.2561], ["Ge", 0.2486, 0.7514, 0.2561], ["Ge", 0.5014, 0.9986, 0.2561], ["Ge", 0.7486, 0.2514, 0.2561], ["Ge", 0.5014, 0.4986, 0.2561], ["Ge", 0.7486, 0.7514, 0.2561], ["Ge", 0.3736, 0.1236, 0.2133], ["Ge", 0.3736, 0.6236, 0.2133], ["Ge", 0.8736, 0.1236, 0.2133], ["Ge", 0.8736, 0.6236, 0.2133], ["Si", 0.1264, 0.3764, 0.2132], ["Si", 0.1264, 0.8764, 0.2132], ["Si", 0.6264, 0.3764, 0.2132], ["Si", 0.6264, 0.8764, 0.2132], ["Si", 0.2486, 0.9986, 0.1714], ["Si", 0.2486, 0.4986, 0.1714], ["Si", 0.7486, 0.9986, 0.1714], ["Si", 0.7486, 0.4986, 0.1714], ["Ge", 0.0014, 0.2514, 0.1714], ["Ge", 0.0014, 0.7514, 0.1714], ["Ge", 0.5014, 0.2514, 0.1714], ["Ge", 0.5014, 0.7514, 0.1714], ["Ge", 0.1264, 0.1236, 0.1285], ["Ge", 0.3736, 0.3764, 0.1285], ["Ge", 0.1264, 0.6236, 0.1285], ["Ge", 0.3736, 0.8764, 0.1285], ["Ge", 0.6264, 0.1236, 0.1285], ["Ge", 0.8736, 0.3764, 0.1285], ["Ge", 0.6264, 0.6236, 0.1285], ["Ge", 0.8736, 0.8764, 0.1285], ["Ge", 0.0036, 0.0059, 0.0835], ["Ge", 0.2477, 0.2495, 0.0855], ["Ge", 0.9933, 0.5068, 0.0864], ["Ge", 0.2487, 0.7499, 0.0826], ["Ge", 0.4953, 0.0066, 0.085], ["Ge", 0.7452, 0.2557, 0.0828], ["Ge", 0.5011, 0.5029, 0.081], ["Ge", 0.7471, 0.7496, 0.0861], ["Ge", 0.3489, 0.1062, 0.0406], ["Ge", 0.3691, 0.624, 0.0347], ["Ge", 0.8762, 0.1327, 0.0397], ["Ge", 0.8527, 0.6104, 0.0415], ["Si", 0.1178, 0.3801, 0.0478], ["Si", 0.1273, 0.8801, 0.0405], ["Si", 0.6239, 0.378, 0.0358], ["Si", 0.6228, 0.8766, 0.0464], ["Si", 0.2598, 0.9364, 0.9872], ["Si", 0.2397, 0.4783, 0.0017], ["Si", 0.7589, 0.9836, 0.0078], ["Si", 0.7563, 0.4788, 0.9867], ["Ge", 0.99, 0.2865, 0.9963], ["Ge", 0.9618, 0.7722, 0.0068], ["Ge", 0.456, 0.2676, 0.0027], ["Ge", 0.4973, 0.7738, 0.9961], ["O", 0.1118, 0.1418, 0.4443], ["O", 0.0125, 0.9287, 0.7621], ["Mg", 0.5935, 0.3467, 0.7362], ["Mg", 0.9869, 0.5478, 0.9431], ["O", 0.825, 0.5438, 0.8122], ["O", 0.2826, 0.5639, 0.8269], ["O", 0.4554, 0.8731, 0.7703], ["O", 0.1216, 0.1062, 0.5307], ["Ge", 0.6403, 0.3226, 0.555], ["O", 0.7357, 0.5751, 0.7349], ["O", 0.7493, 0.3985, 0.5261], ["O", 0.4005, 0.2891, 0.7221], ["O", 0.8716, 0.1901, 0.5412], ["O", 0.7779, 0.2458, 0.7343], ["Mg", 0.1088, 0.568, 0.8342], ["O", 0.21, 0.9089, 0.4949], ["Ge", 0.6703, 0.7129, 0.7521], ["Mg", 0.2454, 0.4154, 0.6081], ["O", 0.916, 0.7666, 0.841], ["Ge", 0.8524, 0.1384, 0.8541], ["O", 0.1243, 0.8106, 0.8752], ["O", 0.6195, 0.4175, 0.8014], ["Mg", 0.389, 0.1649, 0.7644], ["Ge", 0.7411, 0.6536, 0.6137], ["Mg", 0.779, 0.8732, 0.832], ["O", 0.4848, 0.4994, 0.7149], ["Mg", 0.538, 0.7856, 0.6501], ["O", 0.7358, 0.9598, 0.5245], ["Mg", 0.869, 0.619, 0.5165], ["O", 0.0546, 0.1945, 0.6059], ["N", 0.914, 0.8239, 0.6863], ["Mg", 0.2224, 0.3553, 0.9313], ["N", 0.7272, 0.6073, 0.8766], ["O", 0.5226, 0.0112, 0.9132], ["Mg", 0.1001, 0.0637, 0.7358], ["Ge", 0.3008, 0.8822, 0.7643], ["O", 0.2336, 0.8541, 0.8129], ["Ge", 0.0816, 0.838, 0.9264], ["O", 0.347, 0.7394, 0.4685], ["O", 0.8535, 0.2875, 0.6358], ["Ge", 0.8119, 0.4118, 0.6632], ["O", 0.4851, 0.8448, 0.8566], ["Ge", 0.9402, 0.1538, 0.6415], ["O", 0.4922, 0.2332, 0.9493], ["O", 0.0076, 0.9746, 0.9232], ["O", 0.4897, 0.4308, 0.4729], ["N", 0.8318, 0.7547, 0.4765], ["O", 0.6277, 0.6258, 0.4481], ["O", 0.8819, 0.4021, 0.9748], ["Mg", 0.1184, 0.1138, 0.9242], ["O", 0.6569, 0.9751, 0.8042], ["Ge", 0.3686, 0.5711, 0.8708], ["O", 0.6279, 0.4771, 0.9491], ["O", 0.1593, 0.8573, 0.6597], ["O", 0.9315, 0.4792, 0.4769], ["Mg", 0.5057, 0.3829, 0.912], ["O", 0.9978, 0.5599, 0.8812], ["O", 0.2251, 0.6779, 0.6011], ["O", 0.2397, 0.0598, 0.9625], ["O", 0.845, 0.2577, 0.4585], ["Mg", 0.28, 0.4161, 0.7948], ["Mg", 0.3789, 0.0931, 0.9289], ["O", 0.2497, 0.4488, 0.5521], ["O", 0.0203, 0.2125, 0.7667], ["Mg", 0.8987, 0.5455, 0.7569], ["Ge", 0.3537, 0.418, 0.6979], ["Mg", 0.1297, 0.4705, 0.5092], ["N", 0.9418, 0.4142, 0.7033], ["N", 0.5662, 0.7446, 0.9416], ["Ge", 0.5116, 0.9405, 0.8147], ["Ge", 0.6149, 0.2695, 0.8219], ["N", 0.5882, 0.7309, 0.7064], ["O", 0.2876, 0.9917, 0.8813], ["O", 0.2145, 0.8345, 0.9531], ["Ge", 0.0819, 0.6225, 0.588], ["O", 0.669, 0.4156, 0.6851], ["Ge", 0.8854, 0.8859, 0.7358], ["Ge", 0.12, 0.9509, 0.5357], ["O", 0.4033, 0.422, 0.6397], ["O", 0.2089, 0.3915, 0.6721], ["O", 0.2393, 0.3444, 0.4756], ["Mg", 0.0375, 0.8929, 0.8245], ["Ge", 0.8591, 0.8961, 0.4994], ["Ge", 0.8764, 0.3339, 0.5026], ["O", 0.4027, 0.9005, 0.9859], ["O", 0.8545, 0.8843, 0.9878], ["O", 0.572, 0.2622, 0.8723], ["N", 0.5877, 0.6024, 0.6327], ["O", 0.1524, 0.5032, 0.9625], ["O", 0.4555, 0.9795, 0.4685], ["Ge", 0.8113, 0.9192, 0.6573], ["O", 0.2673, 0.2065, 0.8955], ["Ge", 0.6519, 0.554, 0.8298], ["Mg", 0.5694, 0.0114, 0.5162], ["O", 0.0215, 0.3396, 0.5275], ["Ge", 0.0718, 0.4738, 0.6727], ["O", 0.9676, 0.2437, 0.8578], ["O", 0.7575, 0.2013, 0.8167], ["Ge", 0.0231, 0.2016, 0.5537], ["Mg", 0.3709, 0.4064, 0.5127], ["Mg", 0.7672, 0.0754, 0.5666], ["Ge", 0.8755, 0.6248, 0.8565], ["Ge", 0.5738, 0.8691, 0.9045], ["O", 0.3434, 0.455, 0.9045], ["Ge", 0.043, 0.7563, 0.6641], ["O", 0.6274, 0.1231, 0.4462], ["O", 0.7923, 0.1261, 0.9015], ["O", 0.798, 0.7975, 0.7693], ["O", 0.7229, 0.876, 0.8896], ["O", 0.9215, 0.0037, 0.467], ["Ge", 0.067, 0.2506, 0.817], ["Mg", 0.6321, 0.1434, 0.9242], ["Ge", 0.1726, 0.6291, 0.7399], ["O", 0.7991, 0.6011, 0.9577], ["Mg", 0.829, 0.9696, 0.9281], ["O", 0.3284, 0.2607, 0.8116], ["Ge", 0.9287, 0.2532, 0.7227], ["O", 0.7052, 0.0402, 0.967], ["Mg", 0.7128, 0.1026, 0.7626], ["O", 0.0726, 0.2617, 0.9507], ["O", 0.4497, 0.8926, 0.5391], ["O", 0.1166, 0.3945, 0.8154], ["Ge", 0.2831, 0.842, 0.8656], ["O", 0.5036, 0.413, 0.5585], ["O", 0.9875, 0.72, 0.6154], ["O", 0.1285, 0.6033, 0.4524], ["O", 0.9772, 0.888, 0.5373], ["O", 0.6596, 0.3657, 0.6077], ["N", 0.0001, 0.1427, 0.6917], ["O", 0.6196, 0.1707, 0.5492], ["O", 0.2682, 0.0254, 0.7468], ["O", 0.0609, 0.6154, 0.7772], ["O", 0.3303, 0.3699, 0.9846], ["O", 0.6096, 0.6809, 0.8007], ["O", 0.8992, 0.0046, 0.8332], ["N", 0.0925, 0.6234, 0.6918], ["Ge", 0.2558, 0.8294, 0.617], ["O", 0.1475, 0.1144, 0.8262], ["O", 0.0753, 0.4837, 0.618], ["O", 0.3338, 0.7126, 0.8906], ["Ge", 0.6672, 0.6215, 0.9273], ["O", 0.5648, 0.2052, 0.7747], ["O", 0.7727, 0.9816, 0.7136], ["Ge", 0.5326, 0.4603, 0.6111], ["O", 0.2553, 0.7599, 0.7359], ["O", 0.9972, 0.7287, 0.952], ["Ge", 0.6097, 0.5735, 0.6916], ["O", 0.8327, 0.559, 0.6453], ["O", 0.5198, 0.5331, 0.8641], ["O", 0.769, 0.6463, 0.5639], ["O", 0.7148, 0.8105, 0.6326], ["Ge", 0.2941, 0.1398, 0.8465], ["O", 0.3964, 0.851, 0.6327], ["O", 0.4149, 0.0637, 0.8187], ["O", 0.1959, 0.926, 0.581], ["N", 0.8412, 0.0367, 0.623], ["O", 0.0351, 0.5995, 0.5395], ["Ge", 0.3643, 0.8721, 0.4968], ["O", 0.2634, 0.4974, 0.7405]]}, "definitions": "The barrier for holes is the channel's valence edge less the insulator's, and that for electrons is the insulator's conduction edge less the channel's. By our own rule, the glass's valence edge passes over one filled level for every 20 anions, which in oxides usually puts it 0.2 to 0.7 eV under the highest, and with nitrogen can put it further. Its conduction edge passes over up to as many empty levels that are spread over fewer than ten atoms.", "run_times": ["r²SCAN and HSE06 on the channel's crystal in our DFT code (8 atoms): 227 s on 16 vCPUs (AMD EPYC).", "melt, quench and vibrations of the glass with PET-MAD, 6 runs (121 atoms): 3,193 to 3,471 s each on 4 vCPUs (AMD EPYC).", "r²SCAN relaxation of the glass in our DFT code, 6 runs (121 atoms): 292 to 993 s each on 16 vCPUs (AMD EPYC, Intel Xeon).", "levels of the glass in our DFT code, once with HSE06 and twice with dielectric-dependent PBE0, 6 runs (121 atoms): 410 to 2,894 s each on 16 vCPUs (AMD EPYC, Intel Xeon).", "melt and quench of the insulator on the channel with PET-MAD, 10 runs (247 atoms): 771 to 1,704 s each on 16 vCPUs (AMD EPYC, Intel Xeon).", "r²SCAN relaxation of the stack in our DFT code, 10 runs (247 atoms): 193 to 1,068 s each on 16 vCPUs (Intel Xeon)."]}